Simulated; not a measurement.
{"formula": "CdTe", "space_group": "P6_422", "property": "band gap's change with temperature", "method": {"name": "the non-adiabatic theory of Allen, Heine and Cardona, with r²SCAN's electrons and harmonic phonons from displaced atoms in a supercell, and a learned potential's thermal expansion", "program": "VASP 6.6.1, with our DFT code for the Born charges, the electronic permittivity and the expansion's effect on the gap; UPET 0.3.1 for the learned potentials; phonopy 4.13.0 to test the phonons; and our own scripts for the force constants, the longest polar waves, Fröhlich's estimate and the expansion", "known_error": "In our tests on tetrahedral group IV, III–V and II–VI semiconductors, 12 slopes near 300 K were typically 12% off measurement, mostly too gentle, and 15 zero-point shifts 40% off (most against the values in Miglio et al., arXiv:2011.12765), mostly too large in size, but other crystals may err far more: in LiH the method missed nearly all of the gap's measured fall from 0 to 300 K."}, "notes": ["Each shift, and each change of the cell, is from the static crystal, whose atoms are at rest. A band edge's shift is positive upward in energy. The edges' wave vectors are the ground state's, and a real or warm crystal may order its valleys otherwise. Excitons, spin–orbit coupling and the phonons' anharmonicity are left out.", "The thermal expansion is by the quasi-harmonic approximation to first order, in the learned potential PET-OMAD, on a structure that the potential relaxed and DFT didn't. Its strains are put on the cell that is given, and DFT gives their effect on the gap.", "Such potentials' expansions are typically 10 to 20% off measurement, and sometimes far more, and they often err on which axis expands more.", "The phonons were calculated in one supercell, of 108 atoms and with one wave vector for its electrons, and interpolated to a mesh of 18×18×8, with a correction for longer polar waves.", "The interpolation has the atoms' dipoles but not their quadrupoles, which overstates the piezoelectric coupling to sound, and can steepen the gap's fall by a few hundredths of a meV/K.", "With Te, spin–orbit coupling can change an edge and its shift.", "The vibrations are calculated without rVV10, in the cell that was relaxed with it.", "Fröhlich's binding, αħω, is what the field of the polar phonons alone would give a carrier at its band edge, and is only for comparison. Its mass is the square of the mean of √m over directions and over the edge's bands, a polar phonon's energy from the edge.", "The gap at 300 K is the ground state's gap without spin–orbit coupling plus the shift, so it has that gap's error.", "The remaining notes are on the crystal's structure and ground state.", "A real form can lie above another if it is made at high pressure or temperature. DFT can also misrank two forms, as r²SCAN puts rutile above anatase, and hcp Co above bcc.", "Without spin–orbit coupling, a narrow gap in r²SCAN+rVV10 of a compound of Sb, Te, Hg or Tl can be too wide as well as too narrow."], "values": {"slope_at_300_K_meV_per_K": -0.21, "zero_point_shift_meV": -41, "shift_at_300_K_meV": -83, "change_from_0_to_300_K_meV": -42, "band_gap_at_300_K_in_r²SCAN+rVV10_eV": 0.55, "by_vibrations_at_a_fixed_lattice": {"slope_at_300_K_meV_per_K": -0.09, "zero_point_shift_meV": -30, "shift_at_300_K_meV": -50}, "by_thermal_expansion": {"slope_at_300_K_meV_per_K": -0.11, "zero_point_shift_meV": -11, "shift_at_300_K_meV": -33}, "valence_edge_at_a_fixed_lattice": {"at": "A", "slope_at_300_K_meV_per_K": 0.04, "zero_point_shift_meV": 16, "shift_at_300_K_meV": 24}, "conduction_edge_at_a_fixed_lattice": {"at": "Γ", "slope_at_300_K_meV_per_K": -0.05, "zero_point_shift_meV": -14, "shift_at_300_K_meV": -26}, "frohlich_coupling": {"hole": 0.83, "electron": 0.4}, "frohlich_binding_meV": {"hole": 11, "electron": 5}, "frohlich_mass_m_e": {"hole": 0.32, "electron": 0.072}, "mean_electronic_permittivity": 9.9, "mean_static_permittivity": 17.6, "mean_polar_phonon_meV": 14, "mean_phonon_meV": 12, "rms_displacement_along_one_axis_pm": {"Cd": {"0 K": 5.0, "300 K": 16.2}, "Te": {"0 K": 4.2, "300 K": 12.4}}, "volume_change_in_a_learned_potential_percent": {"0 K": 0.31, "300 K": 0.75}, "axes_change_at_300_K_in_a_learned_potential_percent": {"a": -0.16, "c": 1.07}}, "measured": ["Measured on CdTe (F-43m): band gap 1.5 eV (single crystal, 300 K, photoacoustic absorption edge).", "Measured on CdTe (F-43m): band gap 1.56 eV (bulk).", "Measured on CdTe (sphalerite, F-43m): band gap 1.5 eV (at Γ).", "Measured on CdTe (phase not stated): electronic permittivity 7.2 (80 K).", "Measured on CdTe (zincblende, F-43m): electronic permittivity 7.18.", "Measured on CdTe (zincblende, F-43m): electronic permittivity 7.1 (300 K).", "Measured on CdTe (zincblende, F-43m): static permittivity 10.2 (300 K)."], "structure": {"cell": {"a": 4.526, "c": 10.426}, "sites": [["Cd", "3c", 0.5, 0, 0], ["Te", "3d", 0.5, 0, 0.5]], "relaxed_in": "r²SCAN+rVV10", "starting_structure": "a calculated one from the Materials Project"}, "ground_state": {"method": "r²SCAN+rVV10", "program": "our DFT code", "energy_above_hull_meV_per_atom": 72, "band_gap_eV": 0.64, "band_gap_with_spin_orbit_eV": 0.55, "magnetic_order": "none"}, "notes_on_the_results": {"notes": ["A second learned potential, PET-MAD, gives its own expansion, likewise of a structure that it relaxed, which moves the gap by −8 meV at 0 K and −13 meV at 300 K, with a slope of −0.037 meV/K.", "Halving that mesh moves the shifts at 0 and 300 K by 18 and 11 meV, and the slope by 0.03 meV/K.", "In VASP's runs for the vibrations, the gap between the wave vectors of the ground state's edges is 0.64 eV before any shift.", "The remaining notes are on the crystal's structure and ground state.", "The crystal's relaxation began in space group P3_121 with 6 atoms in the primitive cell, and ended within 0.03 Å of the higher symmetry of space group P6_422.", "The crystal lies 72 meV per atom above another structure of this formula, a measured one (COD 9008840) in space group F-43m."]}, "run_times": {"this_property": ["Our DFT code, r²SCAN single point (6 atoms, 243 k-points): 15 s on 4 vCPUs (Intel Xeon).", "Our DFT code, r²SCAN DFPT permittivity and Born charges with their ground state (6 atoms, 243 k-points, further k-points of its own for the field's response): 38 s on 16 vCPUs (AMD EPYC).", "The learned potential PET-OMAD, relaxation, and quasi-harmonic phonons in supercells (6-atom unit cell): 48 s on 4 vCPUs (Intel Xeon).", "Our DFT code, r²SCAN+rVV10 single point, 7 runs (6 atoms, 243 k-points): 12 to 16 s each on 4 vCPUs (Intel Xeon), summing to 1.7 min.", "Our DFT code, r²SCAN+rVV10 single point with band energies, 10 runs (6 atoms, 144 k-points): from 12 s (bands at 8 k-points) to 21 s (bands at 34 k-points) on 4 vCPUs (Intel Xeon), summing to 2.8 min.", "The learned potential PET-MAD, relaxation, and quasi-harmonic phonons in supercells (6-atom unit cell): 54 s on 4 vCPUs (Intel Xeon)."]}}